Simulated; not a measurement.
{"material": "amorphous Ni₆₂Ti₃₈", "family": "amorphous metals", "design": {"base": "Ni", "second": "Ti", "second_percent": 38, "third": null, "third_percent": 0, "fourth": null, "fourth_percent": 0}, "nominal_atomic_percent": {"Ni": 62.0, "Ti": 38.0}, "method": "One cell of this glass, which learned potentials quenched from the melt and DFT then relaxed. One cell's values scatter about the glass's. So fast a quench leaves more disorder than a real glass has, and the composition may really crystallise or unmix. VASP then calculated the cells in r²SCAN at one k-point, without spin. A cell counts as relaxed if no force is over 0.15 eV/Å. For the moduli, our DFT code relaxed the atoms of this cell further, to a tolerance of 0.01 eV/Å, in r²SCAN at one k-point, at VASP's volume and with spin treated as in VASP. No atom moved by more than 0.09 Å. Our DFT code then relaxed the atoms again under each of six strains, at ±1%. A cell gives no moduli if an atom then moves by over 0.15 Å. One k-point is coarse for a metal, so a finer mesh could move the moduli either way. The moduli are Voigt's averages, an upper bound. Neighbours are counted within the mean of their solid-angle shells, and their means are over the atoms. The mean bond length averages each kind of bond's median. The formation energy is from the elements' crystals and molecules, whose runs had their own cutoff and k-meshes, with no correction.", "check_against_measurements": {"summary": "Against measurements on amorphous metals, this method's mean error, and its root-mean-square error in a change, were: density 3% high and 9% (31 cases); Young's modulus 9% low and 17% (58 cases, and 2 with no value). Over amorphous materials of all sorts, they were 1% high and 2% for 50 bond lengths, and 1% high and 13% for 53 coordination numbers. No formation energy or thermal conductivity was compared. Magnetisations were compared almost only for alloys rich in Fe, Co and Ni. The spins start parallel, so a dilute alloy can keep a moment here and really be no ferromagnet, as Co₄₅Y₅₅ did, with 0.12 T. Moduli for which DFT relaxed the atoms under strain, as here, weren't compared with measurements. In those that were, a learned potential proposed how the atoms shift, which relaxes them less fully, and so gives stiffer values. So this record's method is probably further below measured moduli, on average, than that comparison shows.", "properties": {"density": {"bar": "missed, with an error in a change of 9%, against a bar of 5.5% and 80% for predicting no change", "least_change_taken_as_resolved": "10%"}, "Young's modulus": {"bar": "unchecked", "least_change_taken_as_resolved": "22%"}}}, "atoms_in_the_cell": {"Ni": 62, "Ti": 38}, "density_g_per_cm3": 7.189, "youngs_modulus_gpa": 107.87, "mean_coordination": 12.34, "mean_bond_length_angstrom": 2.612, "formation_energy_ev_per_atom": -0.32, "bulk_modulus_gpa": 179.448, "shear_modulus_gpa": 38.53, "failures": [], "structure_from_the_learned_potential": {"cubic_cell_side_angstrom": 10.835, "positions_angstrom": {"Ni": [[7.905, 0.896, 0.923], [1.341, 1.732, 3.424], [7.471, 2.332, 4.714], [6.891, 4.684, 3.428], [7.975, 6.52, 4.616], [3.238, 4.84, 5.94], [8.472, 3.096, 10.742], [7.261, 6.975, 0.351], [5.304, 8.569, 6.458], [4.43, 5.167, 3.409], [9.89, 10.313, 10.833], [1.883, 2.892, 9.656], [4.224, 6.646, 7.65], [8.343, 7.733, 8.784], [0.424, 0.819, 6.88], [10.798, 3.217, 0.304], [3.888, 1.018, 2.685], [9.51, 9.885, 6.101], [0.627, 6.68, 2.203], [8.656, 3.264, 8.174], [9.727, 5.347, 0.583], [6.606, 3.724, 9.185], [1.106, 9.812, 8.79], [4.621, 5.743, 1.058], [1.173, 3.742, 4.87], [5.603, 5.863, 9.699], [4.154, 9.395, 2.263], [9.284, 5.893, 7.128], [6.775, 6.083, 7.529], [2.521, 4.867, 1.952], [7.214, 10.037, 7.67], [10.012, 2.417, 4.321], [5.478, 3.714, 5.151], [10.058, 5.214, 4.566], [2.773, 7.51, 5.978], [8.655, 8.908, 4.004], [6.342, 8.445, 4.33], [10.577, 6.666, 9.27], [1.331, 0.506, 10.716], [2.47, 0.823, 5.395], [5.258, 8.22, 0.382], [10.54, 8.987, 2.331], [8.503, 0.681, 3.308], [2.573, 4.997, 8.466], [4.402, 3.396, 1.738], [7.507, 9.569, 10.218], [6.099, 10.565, 3.088], [9.368, 7.885, 0.219], [5.246, 10.427, 9.362], [6.544, 2.239, 6.966], [10.55, 8.002, 7.323], [0.017, 4.277, 8.749], [3.988, 2.354, 6.581], [10.252, 3.503, 6.475], [4.91, 2.004, 8.826], [6.006, 2.307, 0.192], [3.449, 6.898, 10.1], [3.483, 9.23, 7.866], [1.778, 8.59, 3.852], [4.031, 7.572, 3.874], [3.744, 1.285, 0.003], [5.171, 1.285, 4.839]], "Ti": [[0.733, 8.441, 0.106], [4.009, 9.884, 4.632], [3.352, 3.018, 4.127], [0.292, 4.169, 2.573], [1.352, 5.4, 10.689], [8.906, 6.544, 2.416], [4.076, 3.916, 10.237], [3.216, 9.506, 10.402], [7.896, 8.002, 6.419], [10.505, 7.677, 4.764], [6.044, 7.06, 2.534], [8.084, 9.409, 1.773], [10.478, 1.764, 9.14], [1.448, 9.527, 6.342], [1.91, 10.346, 2.109], [9.527, 9.944, 8.51], [5.618, 10.746, 0.816], [7.862, 4.345, 5.896], [1.925, 7.458, 8.454], [5.023, 0.197, 7.076], [5.018, 4.307, 7.561], [10.298, 1.158, 1.629], [7.424, 1.213, 9.272], [1.766, 2.973, 7.089], [8.658, 3.312, 2.505], [6.21, 2.14, 2.681], [10.68, 10.729, 4.26], [8.36, 5.405, 9.418], [2.952, 7.439, 1.644], [7.168, 10.607, 5.197], [0.804, 5.637, 6.643], [2.11, 6.001, 4.102], [6.743, 4.605, 0.863], [2.134, 2.424, 1.291], [2.688, 0.812, 8.487], [5.835, 8.123, 8.836], [5.414, 6.263, 5.402], [8.925, 1.431, 6.618]]}}, "structure_relaxed_by_dft": {"cubic_cell_side_angstrom": 10.803, "positions_angstrom": {"Ni": [[7.805, 0.919, 1.035], [1.302, 1.697, 3.395], [7.479, 2.328, 4.7], [6.89, 4.701, 3.422], [7.975, 6.478, 4.689], [3.218, 4.804, 5.882], [8.448, 3.067, 10.76], [7.232, 6.976, 0.308], [5.27, 8.533, 6.406], [4.408, 5.128, 3.382], [9.808, 10.254, 0.027], [1.866, 2.885, 9.64], [4.218, 6.605, 7.623], [8.305, 7.738, 8.766], [0.447, 0.825, 6.814], [10.743, 3.22, 0.304], [3.895, 0.987, 2.649], [9.462, 9.888, 6.082], [0.597, 6.678, 2.16], [8.682, 3.293, 8.181], [9.694, 5.335, 0.606], [6.62, 3.728, 9.114], [1.079, 9.794, 8.733], [4.568, 5.716, 1.049], [1.175, 3.691, 4.825], [5.578, 5.833, 9.672], [4.244, 9.34, 2.313], [9.244, 5.885, 7.094], [6.759, 6.073, 7.528], [2.459, 4.846, 1.92], [7.152, 10.089, 7.633], [10.018, 2.349, 4.348], [5.472, 3.679, 5.122], [10.062, 5.216, 4.524], [2.735, 7.449, 5.963], [8.628, 8.873, 4.007], [6.329, 8.431, 4.265], [10.542, 6.695, 9.213], [1.329, 0.496, 10.644], [2.468, 0.837, 5.312], [5.249, 8.197, 0.403], [10.482, 8.962, 2.329], [8.534, 0.639, 3.345], [2.542, 4.983, 8.412], [4.335, 3.39, 1.713], [7.455, 9.557, 10.197], [6.176, 10.593, 3.05], [9.391, 7.778, 0.285], [5.224, 10.41, 9.327], [6.553, 2.152, 6.956], [10.507, 8.011, 7.284], [0.049, 4.299, 8.711], [3.971, 2.34, 6.568], [10.232, 3.49, 6.434], [4.904, 2.0, 8.809], [5.968, 2.348, 0.179], [3.428, 6.911, 10.057], [3.469, 9.186, 7.862], [1.771, 8.578, 3.85], [4.018, 7.532, 3.897], [3.719, 1.276, 0.006], [5.167, 1.287, 4.807]], "Ti": [[0.753, 8.464, 0.093], [4.01, 9.875, 4.624], [3.358, 2.976, 4.111], [0.293, 4.161, 2.551], [1.345, 5.437, 10.645], [8.855, 6.534, 2.479], [4.029, 3.908, 10.165], [3.214, 9.47, 10.387], [7.85, 8.015, 6.42], [10.488, 7.651, 4.791], [6.001, 7.017, 2.5], [8.025, 9.309, 1.754], [10.488, 1.748, 9.065], [1.474, 9.508, 6.303], [1.942, 10.247, 2.111], [9.481, 9.938, 8.491], [5.563, 10.726, 0.802], [7.816, 4.313, 5.933], [1.906, 7.432, 8.393], [4.963, 0.174, 7.036], [5.008, 4.281, 7.527], [10.262, 1.127, 1.586], [7.45, 1.219, 9.311], [1.777, 2.965, 7.06], [8.645, 3.346, 2.551], [6.154, 2.221, 2.69], [10.688, 10.66, 4.224], [8.369, 5.412, 9.417], [2.951, 7.431, 1.617], [7.106, 10.591, 5.224], [0.794, 5.592, 6.598], [2.114, 5.963, 4.062], [6.73, 4.607, 0.852], [2.096, 2.372, 1.296], [2.684, 0.812, 8.465], [5.81, 8.102, 8.808], [5.424, 6.216, 5.397], [8.902, 1.413, 6.633]]}}, "run_times": ["tight r²SCAN relaxation in our DFT code, 6 runs (100 atoms): 43 to 81 s each on 16 vCPUs (Intel Xeon).", "r²SCAN relaxations in our DFT code at a strain of each sign, 32 runs (100 atoms): 51 to 246 s each on 16 vCPUs (AMD EPYC, Intel Xeon)."]}